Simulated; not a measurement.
{"formula": "ScHf2Ni4Ge4", "space_group": "Immm", "property": "electric field gradients and quadrupole couplings", "method": {"name": "r²SCAN", "program": "our DFT code", "known_error": "In our tests on 74 crystals, 83 quadrupole couplings of various elements lay typically 10% from the measured ones, and within 25% four times in five, though small ones can be far off."}, "notes": ["The gradients are for atoms at rest. Vzz is the tensor's principal value of largest size. A coupling is the size of eQVzz/h, for the isotope's tabulated quadrupole moment Q (Stone, IAEA, INDC(NDS)-0833, 2021). A site's number counts its element's sites in the structure's order.", "Spin–orbit coupling is left out, which can move the gradients at and beside Hf. In our tests it moved some heavy elements' by next to nothing, and Bi's in Bi₂Se₃ by over half.", "The gradient at Ni is less sure than the known error says. In our repeats of gradients over 0.3 × 10²¹ V/m² that passed our other checks, our DFT code's and VASP's sizes differed by over a quarter at 17 of 48 sites of Ni and 12 of 44 of Ir, against 4% of all others."], "caution": "Some of these results are doubtful; see the notes after them.", "structure": {"cell": {"a": 3.889, "b": 6.511, "c": 12.847}, "sites": [["Sc", "2a", 0, 0, 0], ["Hf", "4j", 0.5, 0, 0.372], ["Ni", "8l", 0, 0.2991, 0.3217], ["Ge", "4h", 0, 0.1986, 0.5], ["Ge", "4i", 0, 0, 0.2134]], "relaxed_in": "r²SCAN", "starting_structure": "a calculated one from the Open Quantum Materials Database"}, "values": {"sites": {"Sc": {"Vzz_1e21_V_per_m2": -0.58, "asymmetry": 0.08, "Vzz_axis": "along c (towards a neighbouring Ge)", "isotope": "45Sc", "quadrupole_coupling_size_MHz": 3.09, "highest_NQR_line_MHz": 0.661}, "Hf": {"Vzz_1e21_V_per_m2": -10.5, "asymmetry": 0.7, "isotope": "177Hf", "quadrupole_coupling_size_MHz": 856, "highest_NQR_line_MHz": 174}, "Ni": {"Vzz_1e21_V_per_m2": 1.29, "asymmetry": 0.95, "isotope": "61Ni", "quadrupole_coupling_size_MHz": 5.06, "highest_NQR_line_MHz": 2.88}, "Ge1": {"Vzz_1e21_V_per_m2": 8.81, "asymmetry": 0.29, "isotope": "73Ge", "quadrupole_coupling_size_MHz": 41.8, "highest_NQR_line_MHz": 6.91}, "Ge2": {"Vzz_1e21_V_per_m2": -5.39, "asymmetry": 0.29, "isotope": "73Ge", "quadrupole_coupling_size_MHz": 25.6, "highest_NQR_line_MHz": 4.23}}}, "ground_state": {"method": "r²SCAN", "program": "our DFT code", "energy_above_hull_meV_per_atom": 0, "magnetic_order": "none"}, "notes_on_the_results": {"notes": ["At Hf, Ni, Ge1 and Ge2, a coarser mesh of k-points may change the gradient by up to a quarter, or by 0.04 × 10²¹ V/m² where it is small.", "Where the asymmetry is near 1, Vzz's sign and axis say little."]}, "run_times": {"this_property": ["Our DFT code, r²SCAN single point with electric field gradients (11 atoms, 1,280 k-points): 22 s on 16 vCPUs (AMD EPYC).", "Our DFT code, r²SCAN single point with electric field gradients (11 atoms, 512 k-points): 26 s on 4 vCPUs (AMD EPYC).", "Together these used 7.6 vCPU-minutes."]}}